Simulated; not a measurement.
{"formula": "NaCeP2Se6", "space_group": "P2_1/c", "property": "orbital make-up of the electronic states", "method": {"name": "r²SCAN+rVV10, with Löwdin's projections of the states", "program": "our DFT code", "known_error": "In our tests on 61 crystals, our DFT code and VASP agreed within 0.05 eV on a centre and 1 point on a share nine times in ten, but another choice of orbitals often changes a share by 10 to 60% of itself, and typically moves a centre by 0.1 eV, or by 0.3 for an early metal's d and 0.7 for a metal's p."}, "notes": ["Our DFT code projects the states on free atoms' orbitals, made orthogonal by Löwdin's method, and our own script averages over energy, so counts and shares are approximate.", "A shell's centre is the mean energy of the middle 80% of its filled states, over all its element's atoms, and its marks are the means around their 10% and 90% points. Its count includes its share of the bonds, so a formally empty shell has one too.", "Energies are from the valence-band top, and states are counted down to −12 eV, or −17 for Ce 5d, P 3p and Se 4p. A shell may have gaps between its marks, so its centre is a mean and needn't be a level. Weight in a distant band can pull a mark far out, and the centre too.", "The shares of the highest filled and the lowest empty state are means over any states that are degenerate with them. Those within 0.3 eV can differ, since a flatter band nearby can outweigh that state.", "The rest of the states lies in shells that aren't named, such as most elements' outer s, or in no orbital, as between the atoms. Most metals' empty p shells aren't projected on, so their neighbours' counts and shares take in part of that weight.", "The d shell of Ce is wide enough to take in part of the neighbours' states, so its weight in the filled states can be too high.", "These states are calculated without spin–orbit coupling, which would split Ce 4f and Se 4p.", "The remaining notes are on the crystal's structure and ground state.", "r²SCAN leaves the 4f electron of trivalent Ce at the Fermi level, which can make an insulator a metal. A partly filled 4f shell has several states in r²SCAN, and a calculation can end in one that is up to 0.1 eV per atom above the lowest.", "r²SCAN+rVV10 can choose the wrong magnetic order, or give one to a crystal that really has none."], "caution": "The crystal's structure or ground state is in some doubt; see the notes after the results.", "structure": {"cell": {"a": 12.112, "b": 7.681, "c": 11.686, "beta": 111.77}, "sites": [["Na", "4e", 0.1426, 0.1097, 0.3767], ["Ce", "4e", 0.3422, 0.6075, 0.5877], ["P", "4e", 0.1918, 0.6125, 0.2465], ["P", "4e", 0.3187, 0.0996, 0.7479], ["Se", "4e", 0.0833, 0.5015, 0.3392], ["Se", "4e", 0.1123, 0.7, 0.0557], ["Se", "4e", 0.2042, 0.2065, 0.1257], ["Se", "4e", 0.3079, 0.6785, 0.8525], ["Se", "4e", 0.4054, 0.1957, 0.9374], ["Se", "4e", 0.4488, 0.5261, 0.183]], "relaxed_in": "r²SCAN+rVV10", "starting_structure": "a measured one from the Crystallography Open Database"}, "values": {"filled_shells": {"Ce 5d": {"electrons_per_atom": 1.7, "centre_eV": null, "lower_mark_eV": null, "upper_mark_eV": -1.4}, "Ce 4f": {"electrons_per_atom": 1.2, "centre_eV": -0.16, "lower_mark_eV": -1.7, "upper_mark_eV": 0.0}, "P 3p": {"electrons_per_atom": 3.0, "centre_eV": null, "lower_mark_eV": null, "upper_mark_eV": -3.2}, "Se 4p": {"electrons_per_atom": 4.5, "centre_eV": -2.7, "lower_mark_eV": -6.0, "upper_mark_eV": -1.1}}, "shares_within_0.3_eV_of_the_valence_band_top_percent": {"Ce 4f": 97, "Se 4p": 2}, "shares_within_0.3_eV_of_the_conduction_band_bottom_percent": {"Ce 4f": 95, "Se 4p": 2, "Ce 5d": 1, "the rest": 1}, "shares_of_the_highest_filled_state_percent": {"Ce 4f": 96, "Se 4p": 3}, "shares_of_the_lowest_empty_state_percent": {"Ce 4f": 93, "Se 4p": 3, "Ce 5d": 1, "P 3p": 1, "the rest": 2}, "other_spins_edge_below_the_valence_band_top_eV": 0.69, "other_spins_edge_above_the_conduction_band_bottom_eV": 0.58, "top_and_bottom_have_opposite_spins": false}, "ground_state": {"method": "r²SCAN+rVV10", "program": "our DFT code", "energy_above_hull_meV_per_atom": 0, "magnetic_order": "ferromagnetic", "kind_of_order_is_decided_in_this_method": false}, "notes_on_the_results": {"notes": ["Part of Ce 5d lies far down, among the s bands, which pull its lower mark down to −11.7 eV, and can pull its centre too, which comes out at −3.50 eV, so neither is given as a value.", "Part of P 3p lies far down, among the s bands, which pull its lower mark down to −13.4 eV, and can pull its centre too, which comes out at −6.93 eV, so neither is given as a value.", "The remaining notes are on the crystal's structure and ground state.", "The magnetic order is undecided, since the lowest states are too close to rank with confidence.", "Beside the open 4f shell of trivalent Ce, the gap in r²SCAN+rVV10 usually opens at the 4f levels, and one of this size was typically a third of HSE06's in our tests."]}, "run_times": {"this_property": ["Our DFT code, r²SCAN+rVV10 single point with density of states (40 atoms, 36 k-points, 200-point k-mesh for the density of states, spin-polarised): 11 min on 16 vCPUs (AMD EPYC)."]}}